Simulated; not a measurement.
{"formula": "Li2UO3", "space_group": "Cmmm", "property": "Bader charges", "method": {"name": "r²SCAN+U (U = 1 eV on uranium), with Bader's analysis of the density", "program": "our DFT code", "known_error": "In our tests on over 100 crystals, our DFT code's and VASP's mean charges of an element differed by 0.01 e in the median, and by about 0.3 e at most, in perchlorates, where our DFT code's match a calculation with all the electrons."}, "notes": ["A Bader charge is not an oxidation state: in a salt it's usually smaller, and in an alloy it also counts how the atoms share the space.", "Our own script averages the atoms' charges, and gives any maximum of the density on a bond between two like atoms of a non-metal or metalloid to those atoms.", "The values leave out spin–orbit coupling.", "The remaining notes are on the crystal's structure and ground state.", "The ground state's moments on uranium are the spins alone, without the orbital moments that spin–orbit coupling brings. The real moments on uranium, and their order, may be quite different, or they may vanish.", "In our tests on UO₂, CeO₂ and CeF₃, the gap in r²SCAN+U was about 1 to 3 eV too narrow (against the measured gaps in Chen and Kaltsoyannis, J. Phys. Chem. C 126, 11426, 2022; Lukens et al., Chemical Science, 2023; and Itoh et al., Journal of Luminescence, 2009).", "With spin–orbit coupling a gap in r²SCAN+U is usually too narrow, so it needn't be nearer the real one than the gap without.", "r²SCAN+U can choose the wrong magnetic order, or give one to a crystal that really has none."], "caution": "The crystal's structure or ground state is in some doubt; see the notes after the results.", "values": {"mean_charges_e": {"Li": 0.9, "U": 2.51, "O": -1.44}, "mean_basin_volumes_Å3": {"Li": 3.4, "U": 17.6, "O": 17.5}}, "structure": {"cell": {"a": 4.483, "b": 9.587, "c": 3.574}, "sites": [["Li", "4i", 0, 0.1589, 0], ["U", "2c", 0.5, 0, 0.5], ["O", "2d", 0, 0, 0.5], ["O", "4i", 0, 0.3554, 0]], "relaxed_in": "r²SCAN+U (U = 1 eV on uranium)", "starting_structure": "a calculated one from the Alexandria database"}, "ground_state": {"method": "r²SCAN+U", "program": "our DFT code", "energy_above_hull_meV_per_atom": 38, "magnetic_order": "antiferromagnetic"}, "notes_on_the_results": {"notes": ["The remaining notes are on the crystal's structure and ground state.", "An order of the f orbitals strains the crystal by up to 0.4%, which is averaged out in the structure that is given."]}, "run_times": {"this_property": ["Our DFT code, r²SCAN+U single point with Bader charges (12 atoms, 288 k-points, spin-polarised): 45 s on 16 vCPUs (Intel Xeon)."]}}